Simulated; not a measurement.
{"formula": "Rh5Pt", "space_group": "P4/mmm", "property": "Bader charges", "method": {"name": "r²SCAN, with Bader's analysis of the density", "program": "our DFT code", "known_error": "In our tests on over 100 crystals, our DFT code's and VASP's mean charges of an element differed by 0.01 e in the median, and by about 0.3 e at most, in perchlorates, where our DFT code's match a calculation with all the electrons."}, "notes": ["Sites are numbered by element in the order of the structure's list, and are given only where an element's atoms differ by 0.05 e or more.", "A Bader charge is not an oxidation state: in a salt it's usually smaller, and in an alloy it also counts how the atoms share the space.", "Our own script averages the atoms' charges, and gives any maximum of the density on a bond between two like atoms of a non-metal or metalloid to those atoms.", "Electrons between the atoms, as in an electride, count as an atom's unless the density has a maximum there.", "The values leave out spin–orbit coupling."], "values": {"mean_charges_e": {"Rh": 0.04, "Pt": -0.21}, "charges_of_unlike_sites_e": {"Rh1": -0.01, "Rh2": 0.09, "Rh3": 0.01}, "mean_basin_volumes_Å3": {"Rh": 13.7, "Pt": 15.6}}, "structure": {"cell": {"a": 2.701, "c": 11.496}, "sites": [["Rh", "1a", 0, 0, 0], ["Rh", "2g", 0, 0, 0.3272], ["Rh", "2h", 0.5, 0.5, 0.165], ["Pt", "1d", 0.5, 0.5, 0.5]], "relaxed_in": "r²SCAN", "starting_structure": "a calculated one from the Alexandria database"}, "ground_state": {"method": "r²SCAN", "program": "our DFT code", "energy_above_hull_meV_per_atom": 7, "magnetic_order": "none"}, "notes_on_the_results": {"notes": ["The remaining notes are on the crystal's structure and ground state.", "The crystal lies 7 meV per atom above another structure of this formula, one from Alexandria in space group Cmmm."]}, "run_times": {"this_property": ["Our DFT code, r²SCAN single point with Bader charges (6 atoms, 972 k-points): 18 s on 4 vCPUs (Intel Xeon)."]}}